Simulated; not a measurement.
{"formula": "Ni2As2O7", "space_group": "P1", "property": "refractive index and optical absorption", "method": {"name": "r²SCAN+U by independent particles, moved to HSE06's gap, without excitons, local fields, phonons or spin–orbit coupling", "program": "dft", "known_error": "We have no test on magnets, and in our tests on 54 other crystals with direct gaps over 1.2 eV, it missed the refractive index measured below the gap by 3% on average."}, "notes": ["In a magnet one shift for all transitions is crude, and those within an ion's own shell, which colour many such crystals, are missing.", "The onsets share the error of HSE06's gap. In our tests on 44 magnetic insulators of 3d metals, HSE06 missed the measured gap, mostly an edge of absorption, by 0.7 eV on average, and was usually too wide.", "The remaining notes are on the crystal's structure and ground state.", "In our tests on oxides of divalent Mn or Ni, the gap in r²SCAN with a U was mostly too narrow, by up to 1.8 eV.", "r²SCAN+U can choose the wrong magnetic order, or give one to a crystal that really has none."], "values": {"refractive_index_at_long_wavelengths": 1.87, "electronic_permittivity": 3.49, "refractive_index_at_589_nm": 1.9, "refractive_index_at_589_nm_by_polarisation": {"at 35° from b": 1.88, "at 17° from c": 1.9, "at 24° from a": 1.91}, "birefringence_at_long_wavelengths": 0.031, "birefringence_at_589_nm": 0.032, "abbe_number": 38, "onset_of_direct_absorption_at_1_per_μm_eV": 4.72, "onset_above_band_gap_eV": 0.39, "onset_of_direct_absorption_at_10_per_μm_eV": 5.33, "direct_absorption_at_589_nm_per_μm": 0, "efficiency_of_an_ideal_solar_cell_0.5_μm_thick_by_direct_absorption_percent": 0.0}, "structure": {"cell": {"a": 5.294, "b": 7.582, "c": 10.19, "alpha": 72.62, "beta": 75.91, "gamma": 84.98}, "sites": [["Ni", "1a", 0, 0, 0], ["Ni", "1a", 0.1284, 0.6005, 0.2111], ["Ni", "1a", 0.279, 0.7129, 0.6582], ["Ni", "1a", 0.4384, 0.3354, 0.8722], ["Ni", "1a", 0.6323, 0.3612, 0.3342], ["Ni", "1a", 0.7847, 0.9499, 0.5443], ["As", "1a", 0.1902, 0.1659, 0.2259], ["As", "1a", 0.2452, 0.1407, 0.6584], ["As", "1a", 0.548, 0.7819, 0.9005], ["As", "1a", 0.5685, 0.7994, 0.3106], ["As", "1a", 0.8567, 0.5075, 0.5628], ["As", "1a", 0.8785, 0.4155, 0.9872], ["O", "1a", 0.0022, 0.6994, 0.5557], ["O", "1a", 0.0336, 0.3303, 0.6489], ["O", "1a", 0.0837, 0.9769, 0.6336], ["O", "1a", 0.1285, 0.513, 0.8534], ["O", "1a", 0.1627, 0.2074, 0.0559], ["O", "1a", 0.2702, 0.7853, 0.0219], ["O", "1a", 0.2879, 0.122, 0.821], ["O", "1a", 0.3479, 0.3384, 0.2384], ["O", "1a", 0.3862, 0.975, 0.2235], ["O", "1a", 0.4152, 0.6116, 0.3169], ["O", "1a", 0.5206, 0.8333, 0.7307], ["O", "1a", 0.5251, 0.188, 0.5349], ["O", "1a", 0.5418, 0.8256, 0.471], ["O", "1a", 0.5541, 0.4804, 0.6655], ["O", "1a", 0.6, 0.5413, 0.9341], ["O", "1a", 0.7487, 0.2241, 0.9739], ["O", "1a", 0.8064, 0.8709, 0.9142], ["O", "1a", 0.8681, 0.4713, 0.1384], ["O", "1a", 0.8698, 0.8316, 0.2074], ["O", "1a", 0.8774, 0.4878, 0.4006], ["O", "1a", 0.9045, 0.121, 0.342]], "relaxed_in": "r²SCAN+U (U = 2.4 eV on Ni)", "starting_structure": "a measured one from the Crystallography Open Database"}, "ground_state": {"method": "r²SCAN+U", "program": "dft", "energy_above_hull_meV_per_atom": 25, "magnetic_order": "antiferromagnetic"}, "notes_on_the_results": {"notes": ["Every transition is moved up by 1.10 eV, which makes the least direct gap 4.35 eV, as in HSE06. The band gap in HSE06 is 4.32 eV, and without phonons nothing is absorbed between the two.", "The transition across r²SCAN+U's least direct gap is weak: its Kane energy 2|p|²/m is 0.16 eV, as a mean over polarisations. The first transition at that point whose mean Kane energy is 1 eV or more lies 1.79 eV higher.", "Direct absorption that is under 1 per μm, but can still matter in a thick piece, begins at the least direct gap of 4.35 eV.", "Some polarisation reaches 1 per μm at 4.64 eV, and at 4.83 eV all of them do, a spread of 0.20 eV. The first polarisation lies at 54° from c and the last at 36° from b, 89° apart.", "Up to 11 eV, the mean ε₂, smoothed, has a peak of 2.7 at 7.7 eV."]}, "run_times": {"this_property": ["HSE06 single point with band energies (66 atoms, 6 k-points, bands at 7 k-points, spin-polarised): 4.7 min on 32 vCPUs (AMD EPYC).", "r²SCAN+U single point with independent-particle optics (66 atoms, 60 k-points, 233 empty bands, spin-polarised): 82 min on 32 vCPUs (AMD EPYC).", "r²SCAN+U single point with independent-particle optics (66 atoms, 60 k-points, 1 k-point for the optics, 156 empty bands, spin-polarised): 22 min on 16 vCPUs (AMD EPYC).", "Together these used 52 vCPU-hours."]}}